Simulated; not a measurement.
{"formula": "Be2GeSiP4", "space_group": "I-4", "property": "point defect", "of": {"defect": "Al on Be's site", "site": ["Be", "2c", 0, 0.5, 0.25]}, "method": {"name": "r²SCAN supercell at one k-point, searched from several starting structures in PBEsol, corrected for its size, and set against HSE06's band edges", "program": "VASP 6.6.1, with our DFT code for the band edges and the permittivity, and pydefect 0.10.1 for the correction", "known_error": "Twenty donors' levels were 0.15 eV from measured ones on average, but the seven deeper than 0.1 eV were 0.4 off and the worst 1.4; formation energies were 0.5 eV off for Schottky and Frenkel pairs, nearly all in halides, and a like calculation of neutral oxygen vacancies was 0.8 eV off."}, "notes": ["Only the nearest neighbours are listed, so longer bonds may be left out."], "caution": "Some of these results are doubtful; see the notes after them.", "structure": {"cell": {"a": 5.152, "c": 10.293}, "sites": [["Be", "2a", 0, 0, 0], ["Be", "2c", 0, 0.5, 0.25], ["Ge", "2b", 0, 0, 0.5], ["Si", "2d", 0, 0.5, 0.75], ["P", "8g", 0.2306, 0.2437, 0.1274]], "relaxed_in": "r²SCAN", "starting_structure": "a calculated one from the Open Quantum Materials Database"}, "values": {"host_band_gap_eV": 1.58, "stable_charges": [1, 0], "transition_levels": [{"charges": "+1/0", "above_valence_band_eV": 1.53, "below_conduction_band_eV": 0.04, "kind": "shallow donor"}], "formation_energy_with_fermi_level_at_valence_band_top_eV": {"+1": -0.66, "0": 0.87}, "formation_energy_with_fermi_level_in_mid_gap_eV": 0.13, "growth_for_these_energies": {"favours_the_defect": "most", "chemical_potentials_from_elements_at_0_K_eV": {"Al": -1.44, "Be": -1.27}, "in_equilibrium_with": ["solid BeGeP₂ from the Materials Project", "solid AlP from the Materials Project", "solid GeP from the Materials Project"]}}, "ground_state": {"method": "r²SCAN", "program": "our DFT code", "energy_above_hull_meV_per_atom": 0, "magnetic_order": "none"}, "notes_on_the_results": {"notes": ["Charges from +1 to −1 were calculated, in a supercell of 48 atoms whose images lie 9.6 Å apart. There, at one mean-value k-point, away from Γ, VASP relaxed ten defect structures with PBEsol, and then, with r²SCAN, the best at each charge that the defect held. A relaxation stops, often at its first step in the second functional, once it is predicted to gain under 4 meV more in the first or 8 meV in the second, and that gain is counted. One that runs out of steps may have up to 50 meV left. The size correction (after Kumagai and Oba) uses a static permittivity of 10.2 to 10.6 by axis. Of two sites it is on the one that is lowest at a charge of +1, by 0.04 eV in PBEsol. Its other charges were started only there, and on another site its levels may differ.", "Aligned by the mean electrostatic potential, HSE06's valence-band top lies 0.31 eV below r²SCAN's, and its conduction-band bottom 0.16 eV above r²SCAN's, whose gap is 1.11 eV with the supercell's settings. Unless it is said below, a deep level stays put while those edges move, so its depth changes by that edge's shift.", "The level (+1/0) is shallow: no deeper state of its electron was found by a search that began in PBEsol, and a hydrogen-like model with a calculated band mass of 0.35 free-electron masses binds it by roughly 0.044 eV.", "At a charge of +1, it has 4 P at 2.32 Å, where Be had 4 P at 2.18 Å.", "At a charge of −1 the extra electrons spread widely from each of the search's usual starting structures that settled in PBEsol, whose conduction band lies too low. So three distorted starting structures were relaxed again at a k-point where that band lies 0.09 eV higher. None gave a settled structure with those electrons localised in the gap. A DX centre isn't ruled out.", "These further numbers aren't settled. A state at a charge of 0 isn't counted, since some of the charge is in a band. If it is counted, then by r²SCAN's own states, at +1, 0 and −1, (+1/0) lies 0.38 eV inside the conduction band. A carrier in a wide orbital is counted from its band edge there, and moves with it from r²SCAN to HSE06. The energy of so spread an electron depends on the cell. At its one k-point, the perfect crystal's lowest empty level lies 0.69 eV above the conduction-band bottom.", "With the Fermi level less than 0.66 eV above the valence-band top its energy is below zero, so it would form until it had pushed the Fermi level back.", "The remaining notes are on the crystal's structure and ground state.", "At its size, the gap in r²SCAN is typically 20 to 40% too narrow, by our tests, and can be under half the real one."]}, "run_times": {"this_property": ["Our DFT code, r²SCAN single point (8 atoms, 75 k-points): 7 s on 4 vCPUs (AMD EPYC).", "Our DFT code, HSE06 single point with band energies (8 atoms, 128 k-points, bands at 2 k-points): 36 s on 16 vCPUs (AMD EPYC).", "Our DFT code, r²SCAN single point with band energies (8 atoms, 128 k-points, bands at 4 k-points): 7 s on 4 vCPUs (AMD EPYC).", "Our DFT code, r²SCAN DFPT Γ-point phonons, permittivity and Born charges with their ground state (8 atoms, 128 k-points, 432-point k-mesh for the density and further k-points of its own for the field's response): 24 s on 16 vCPUs (AMD EPYC).", "pydefect, finite-size charge corrections, 10 runs: 2 to 3 s each on 4 vCPUs (AMD EPYC), summing to 26 s.", "Its runs, timed or not, include those on the perfect crystal, and any on an element, but not those behind its hull of competing phases."]}}